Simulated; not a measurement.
{"formula": "C18H20Au2N8", "space_group": "P-1", "property": "effective masses", "method": {"name": "r²SCAN+rVV10 without spin–orbit coupling or phonons, as the bare bands' conductivity masses, averaged over each edge's carriers at 300 K", "program": "The DFT code and BoltzTraP2 26.3.1"}, "notes": ["A carrier's mass is the harmonic mean over directions.", "The distance to the next band is the least at one k-point, among the states within 0.1 eV of the edge.", "Spin–orbit coupling on its heavy atoms can change the masses markedly.", "Values are capped at 50 mₑ. A heavier mass is only rough, and the interpolation's noise can make it far too light.", "Coordinates of k are in the reciprocal axes of the conventional cell.", "The remaining notes are on the crystal's structure and ground state.", "In a crystal of molecules, the gap in r²SCAN+rVV10 was typically 35 to 45% narrower than by G₀W₀ in our tests."], "caution": "The crystal's structure or ground state is in some doubt; see the notes after the results.", "values": {"electron_mass_mₑ": 4.1, "electron_masses_by_direction_mₑ": {"at 8° from the normal to the bc plane": 2.0, "at 6° from b": 4.7, "normal to the ab plane": "over 50"}, "electron_density_of_states_mass_mₑ": 4.4, "effective_density_of_conduction_states_at_300_K_per_cm3": 2.4e+20, "conduction_bottom_at": "zone-boundary point k = (0, 0.5, 0)", "distance_to_the_next_conduction_band_eV": 0.85, "hole_mass_mₑ": 10, "hole_masses_by_direction_mₑ": {"at 2° from a": 4.1, "at 3° from the normal to the ac plane": 25, "normal to the ab plane": "over 50"}, "hole_density_of_states_mass_mₑ": 10, "effective_density_of_valence_states_at_300_K_per_cm3": 8.1e+20, "valence_top_at": "zone-boundary point k = (0, 0.5, 0)", "distance_to_the_next_valence_band_eV": 0.39}, "structure": {"cell": {"a": 6.813, "b": 6.831, "c": 10.79, "alpha": 93.93, "beta": 96.33, "gamma": 70.02}, "sites": [["Au", "2i", 0.2788, 0.0607, 0.4177], ["C", "2i", 0.045, 0.6458, 0.0851], ["C", "2i", 0.1088, 0.2045, 0.5552], ["C", "2i", 0.1438, 0.2995, 0.9888], ["C", "2i", 0.1893, 0.4448, 0.074], ["C", "2i", 0.2367, 0.8042, 0.8253], ["C", "2i", 0.2258, 0.6295, 0.7329], ["C", "2i", 0.3941, 0.9353, 0.2598], ["C", "2i", 0.3911, 0.3856, 0.1514], ["C", "2i", 0.5929, 0.4246, 0.3474], ["N", "2i", -0.0155, 0.2951, 0.6229], ["N", "2i", 0.3968, 0.4532, 0.2686], ["N", "2i", 0.4373, 0.8686, 0.1606], ["N", "2i", 0.439, 0.7349, 0.8993], ["H", "2i", 0.0826, 0.7587, 0.1498], ["H", "2i", 0.1142, 0.8421, 0.8889], ["H", "2i", 0.2579, 0.5407, 0.3038], ["H", "2i", 0.0782, 0.6763, 0.6738], ["H", "2i", 0.2553, 0.1433, 0.9826], ["H", "2i", 0.2208, 0.9453, 0.7766], ["H", "2i", 0.2348, 0.4926, 0.783], ["H", "2i", 0.4498, 0.7745, 0.9927], ["H", "2i", 0.5764, 0.57, 0.4011], ["H", "2i", 0.6167, 0.3011, 0.4132]], "relaxed_in": "r²SCAN+rVV10", "starting_structure": "a measured one from the Crystallography Open Database"}, "ground_state": {"method": "r²SCAN+rVV10", "program": "dft", "energy_above_hull_meV_per_atom": 196, "magnetic_order": "none"}, "notes_on_the_results": {"notes": ["Electrons, whose edge lies at the zone-boundary point k = (0, 0.5, 0): 1.98 mₑ at 8° from the normal to the bc plane, 4.72 at 6° from b and 160 normal to the ab plane, with a harmonic mean of 4.14. Their density-of-states mass, with all bands and valleys, is 4.45 mₑ. At the edge's own wavevector, the next band lies 1.09 eV higher. Among the states within 0.1 eV of the edge, that vertical distance falls to about 0.85 eV.", "Holes, whose edge lies at the zone-boundary point k = (0, 0.5, 0): 4.06 mₑ at 2° from a, 25.4 at 3° from the normal to the ac plane and 69 normal to the ab plane, with a harmonic mean of 9.99. Their density-of-states mass, with all bands and valleys, is 10.1 mₑ. At the edge's own wavevector, the next band lies 0.54 eV lower. Among the states within 0.1 eV of the edge, that vertical distance falls to about 0.39 eV.", "The remaining notes are on the crystal's structure and ground state.", "The crystal's relaxation moved far from the starting structure.", "Its volume ends 9% smaller and its cell's b ends 7% shorter than in the measured structure from which it began. The calculation leaves out thermal and zero-point expansion."], "on_the_method": {"known_error": "We have no test on crystals of molecules or on bands as narrow as its electrons' and holes', whose masses depend strongly on the functional, and whose real carriers often hop as small polarons."}}, "run_times": {"this_property": ["r²SCAN+rVV10 single point with band energies, 6 runs (48 atoms, 24 k-points): from 16 s (bands at 28 k-points) to 40 s (bands at 62 k-points) on 16 vCPUs (Intel Xeon), summing to 3.3 min.", "BoltzTraP2, band interpolation and Boltzmann transport (48 atoms, 3 bands, 355 irreducible k-points): 3 s on 4 vCPUs (AMD EPYC).", "Together these used 53 vCPU-minutes."]}}